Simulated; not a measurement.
{"formula": "CeTe3", "space_group": "Cmcm", "property": "magnetic moments under pressure", "method": {"name": "r²SCAN+rVV10, from cells of slightly less and more volume with the shape and atoms relaxed, at 0 K", "program": "dft", "known_error": "In our tests of r²SCAN on three strongly magnetic metals, the net moment's fall with pressure was within 12% of the measured one in two of them, but three times too small in YFe₂, and in 29 crystals whose d ln m/d ln V was 1 or more, another meta-GGA found no magnetic order in half, and typically differed by a factor of two in the rest."}, "notes": ["The values leave out spin–orbit coupling.", "The remaining notes are on the crystal's structure and ground state.", "r²SCAN leaves the 4f electron of trivalent Ce at the Fermi level, which can make an insulator a metal. A partly filled 4f shell has several states in r²SCAN, and a calculation can end in one that is up to 0.1 eV per atom above the lowest.", "r²SCAN+rVV10 can give a metal moments that are too large, or that the real one lacks, and can choose the wrong order."], "caution": "Some of these results are doubtful; see the notes after them.", "values": {"log_moment_slope_with_log_volume": null, "hydrostatic_bulk_modulus_GPa": null}, "structure": {"cell": {"a": 4.421, "b": 25.991, "c": 4.361}, "sites": [["Ce", "4c", 0, 0.1688, 0.25], ["Te", "4c", 0, 0.2957, 0.25], ["Te", "4c", 0, 0.5719, 0.25], ["Te", "4c", 0, 0.9285, 0.25]], "relaxed_in": "r²SCAN+rVV10", "starting_structure": "a calculated one from the Materials Project"}, "ground_state": {"method": "r²SCAN+rVV10", "program": "dft", "energy_above_hull_meV_per_atom": 23, "magnetic_order": "ferromagnetic", "kind_of_order_is_decided_in_this_method": false}, "notes_on_the_results": {"notes": ["Under pressure the cell's shape doesn't follow smoothly, so the numbers that follow may be far off, and don't count as results. With 2% less and more volume (steps of 0.02 in ln V), and the shape and atoms relaxed, in the same magnetic order, the pressure changes by +1.02 and −0.61 GPa, which is a bulk modulus of 40.6 GPa. Each 1% of volume changes a by 0.25%, b by 0.65% and c by 0.10%. The integral of the spin density's size, which is 0.25 μB per atom, changes by +7.97% when squeezed and by +0.73% when stretched. Those make no single slope, as where the spin state changes. The squeezed side alone gives a d ln m/d ln V of −3.98 and the stretched side 0.37, and neither counts as a result.", "Its elastic constants didn't settle whether the structure is mechanically stable, and these results are for it with its symmetry kept.", "The remaining notes are on the crystal's structure and ground state.", "The crystal lies 23 meV per atom above another structure of this formula, one from the Materials Project in space group Cmcm, which starts out like this one and relaxes to a lower minimum.", "The magnetic order is undecided, since the lowest states are too close to rank with confidence.", "The magnetic order is in doubt, since the runs that ranked the orders may have filled the orbitals differently.", "An earlier run with moments ended about 25 meV per atom below the ground state that is given, in a state of the electrons that the final runs didn't find again. So the crystal's energy is probably too high by about that, and the differences between its magnetic orders are in doubt."]}, "run_times": {"this_property": ["r²SCAN+rVV10 relaxation in a fixed cell, 8 runs (8 atoms, 336 k-points, spin-polarised): from 2.8 min to 3.9 min (both of those: 3 steps) on 16 vCPUs (AMD EPYC), summing to 26 min."]}}